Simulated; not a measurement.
{"formula": "Ir2Cu", "space_group": "P-3m1", "property": "orbital make-up of the electronic states", "method": {"name": "r²SCAN, with Löwdin's projections of the states", "program": "our DFT code", "known_error": "In our tests on 61 crystals, our DFT code and VASP agreed within 0.05 eV on a centre and 1 point on a share nine times in ten, but another choice of orbitals often changes a share by 10 to 60% of itself, and typically moves a centre by 0.1 eV, or by 0.3 for an early metal's d and 0.7 for a metal's p."}, "notes": ["Our DFT code projects the states on free atoms' orbitals, made orthogonal by Löwdin's method, and our own script averages over energy, so counts and shares are approximate.", "A shell's centre is the mean energy of the middle 80% of its filled states, over all its element's atoms, and its marks are the means around their 10% and 90% points. Its count includes its share of the bonds, so a formally empty shell has one too.", "Energies are from the Fermi level, and states are counted down to −12 eV. A shell may have gaps between its marks, so its centre is a mean and needn't be a level. Weight in a distant band can pull a mark far out, and the centre too.", "Densities of states are of both spins, and are converged to about 5%, except beside narrow peaks and in dips. Those at the Fermi level are averaged over about 0.1 eV, so beside a steep edge they take in its tail.", "The rest of the states lies in shells that aren't named, such as most elements' outer s, or in no orbital, as between the atoms. Most metals' empty p shells aren't projected on, so their neighbours' counts and shares take in part of that weight.", "These states are calculated without spin–orbit coupling, which would split Ir 5d."], "values": {"filled_shells": {"Ir 5d": {"electrons_per_atom": 7.9, "centre_eV": -3.75, "lower_mark_eV": -6.7, "upper_mark_eV": -0.8}, "Cu 3d": {"electrons_per_atom": 9.7, "centre_eV": -2.9, "lower_mark_eV": -4.5, "upper_mark_eV": -1.5}}, "states_at_the_fermi_level_per_eV_per_atom": 0.69, "mean_states_per_eV_per_atom_in_ranges_from_the_fermi_level": {"−1.5 to 0 eV": 0.96, "−0.3 to 0 eV": 0.79, "0 to 0.3 eV": 0.64, "0 to 1.5 eV": 0.7}, "shares_at_the_fermi_level_percent": {"Ir 5d": 79, "Cu 3d": 11, "the rest": 10}, "states_at_the_fermi_level_per_eV_per_atom_of_its_element": {"Ir 5d": 0.83, "Cu 3d": 0.22}}, "structure": {"cell": {"a": 2.693, "c": 6.442}, "sites": [["Ir", "2d", "1/3", "2/3", 0.3303], ["Cu", "1a", 0, 0, 0]], "relaxed_in": "r²SCAN", "starting_structure": "a calculated one from the Alexandria database"}, "ground_state": {"method": "r²SCAN", "program": "our DFT code", "energy_above_hull_meV_per_atom": 63, "magnetic_order": "none"}, "notes_on_the_results": {"notes": ["Within 1.5 eV of the Fermi level the density of states, per eV and atom and averaged over about 0.1 eV, is highest (1.45) at −1.05 eV. It stays above half of that from −1.38 to −0.03 eV. Within 1.5 eV of the Fermi level it is lowest (0.34) at the upper end of that range."]}, "run_times": {"this_property": ["Our DFT code, r²SCAN single point with density of states (3 atoms, 1,350 k-points, 7,840-point k-mesh for the density of states): 17 s on 4 vCPUs (Intel Xeon)."]}}